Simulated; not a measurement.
{"formula": "BaZnAlF7", "space_group": "P2_1/c", "property": "refractive index and optical absorption", "method": {"name": "r²SCAN by independent particles, moved to HSE06's gap, without excitons, local fields, phonons or spin–orbit coupling", "program": "dft", "known_error": "In our tests on 54 crystals with direct gaps over 1.2 eV, it missed the refractive index measured below the gap by 3% on average, while Abbe numbers were about a quarter too high, and absorption near the edge was often only half the measured."}, "notes": ["The onsets rest on HSE06's gap, which is too narrow in such halides, and leave out excitons, which lower a real edge and so take back part of that error. In our tests on five, that gap lay from 1.5 eV under the measured edge of absorption to 0.3 above it.", "The remaining notes are on the crystal's structure and ground state.", "The gap of a halide in r²SCAN is typically 25 to 35% too narrow, by our tests."], "values": {"refractive_index_at_long_wavelengths": 1.48, "electronic_permittivity": 2.19, "refractive_index_at_589_nm": 1.49, "refractive_index_at_589_nm_by_polarisation": {"at 30° from a": 1.48, "at 35° from c": 1.49, "along b": 1.49}, "birefringence_at_long_wavelengths": 0.013, "birefringence_at_589_nm": 0.013, "abbe_number": 110, "onset_of_direct_absorption_at_1_per_μm_eV": 9.03, "onset_above_band_gap_eV": 0.8, "onset_of_direct_absorption_at_10_per_μm_eV": 9.67, "direct_absorption_at_589_nm_per_μm": 0, "efficiency_of_an_ideal_solar_cell_0.5_μm_thick_by_direct_absorption_percent": 0.0}, "structure": {"cell": {"a": 5.306, "b": 10.672, "c": 8.968, "beta": 94.69}, "sites": [["Ba", "4e", 0.2229, 0.1681, 0.0417], ["Zn", "4e", 0.1867, 0.563, 0.1136], ["Al", "4e", 0.3091, 0.6216, 0.7367], ["F", "4e", 0.0223, 0.5263, 0.7287], ["F", "4e", 0.1175, 0.7358, 0.2086], ["F", "4e", 0.1557, 0.0952, 0.4976], ["F", "4e", 0.2894, 0.594, 0.5355], ["F", "4e", 0.3269, 0.6494, 0.9343], ["F", "4e", 0.4117, 0.2106, 0.7802], ["F", "4e", 0.4966, 0.0223, 0.2611]], "relaxed_in": "r²SCAN", "starting_structure": "a guess, made by putting other elements into another crystal's structure, and relaxing or resizing it with learned potentials"}, "ground_state": {"method": "r²SCAN", "program": "dft", "energy_above_hull_meV_per_atom": 0, "magnetic_order": "none"}, "notes_on_the_results": {"notes": ["Every transition is moved up by 1.72 eV, which makes the least direct gap 8.23 eV, as in HSE06. That is also its band gap.", "The transition across r²SCAN's least direct gap, at Γ, is forbidden or nearly so: its Kane energy 2|p|²/m is under 0.01 eV. The first transition at that point whose mean Kane energy is 1 eV or more lies 0.86 eV higher.", "Direct absorption that is under 1 per μm, but can still matter in a thick piece, begins at the least direct gap of 8.23 eV.", "Some polarisation reaches 1 per μm at 8.95 eV, and at 9.08 eV all of them do, a spread of 0.13 eV. The first polarisation lies nearly perpendicular to the bc plane and the last at 16° from c, 68° apart.", "Up to 15 eV, the mean ε₂, smoothed by 0.1 eV, has a peak of 2.1 at 13.3 eV."]}, "run_times": {"this_property": ["HSE06 single point with band energies (40 atoms, 12 k-points, bands at 8 k-points): 46 s on 16 vCPUs (AMD EPYC).", "r²SCAN single point with independent-particle optics (40 atoms, 40 k-points, 20-point k-mesh for the optics, 295 bands, k·p interpolation between the k-points): 46 s on 16 vCPUs (AMD EPYC).", "r²SCAN single point with independent-particle optics (40 atoms, 40 k-points, 1 k-point for the optics, 105 empty bands): 26 s on 16 vCPUs (AMD EPYC).", "Together these used 31 vCPU-minutes."]}}